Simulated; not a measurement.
{"formula": "Ba3ZnSb2O9", "space_group": "P6_3/mmc", "property": "infrared spectrum", "method": {"name": "r²SCAN, from the harmonic vibrations at Γ and the Born charges", "program": "dft", "known_error": "In our tests of r²SCAN on 200 measured infrared and Raman lines of 41 crystals, half of the frequencies were within 1.6% and nine in ten within 7%, soft ones worst, but no intensity was compared with a measurement."}, "notes": ["By symmetry, the optical modes are 5A1g + 6E1g + 8E2g, seen in Raman spectra alone; 6A2u + 8E1u, seen in infrared spectra alone; and A1u + 2A2g + 6B1g + 2B1u + B2g + 6B2u + 7E2u, seen in neither.", "The lines are at their harmonic, transverse frequencies. Stability away from Γ wasn't calculated. Intensities are areas, averaged over directions and for a mole of the formula as it's written. A relative one has the largest as 100, and is null where symmetry forbids the line. Brackets give the direction of the field that is absorbed. Only the main shares of the kinetic energy are given. A line with no motion named may still stretch bonds.", "The values leave out spin–orbit coupling.", "The remaining notes are on the crystal's structure and ground state.", "The gap in r²SCAN is typically 20 to 30% too narrow, by our tests."], "structure": {"cell": {"a": 5.865, "c": 14.493}, "sites": [["Ba", "2b", 0, 0, 0.25], ["Ba", "4f", "1/3", "2/3", 0.088], ["Zn", "2a", 0, 0, 0], ["Sb", "4f", "1/3", "2/3", 0.6516], ["O", "6h", 0.5185, 0.037, 0.25], ["O", "12k", 0.1693, 0.3386, 0.5841]], "relaxed_in": "r²SCAN", "starting_structure": "a measured one from the Crystallography Open Database"}, "values": {"infrared_active_lines": 14, "strongest_line_cm-1": 651, "its_intensity_km_per_mol": 2081, "total_intensity_km_per_mol": 9680, "highest_polar_longitudinal_frequency_cm-1": 727, "lines": [{"frequency_cm-1": 40, "symmetry": "E1g", "relative_intensity": null, "raman_active": true, "kinetic_energy": "O 60%, Sb 23%, Ba 18%"}, {"frequency_cm-1": 46, "symmetry": "E2g", "relative_intensity": null, "raman_active": true, "kinetic_energy": "Ba 50%, Sb 29%, O 21%"}, {"frequency_cm-1": 53, "symmetry": "E2u", "relative_intensity": null, "raman_active": false, "kinetic_energy": "Ba 48%, Sb 20%, O 18%"}, {"frequency_cm-1": 58, "symmetry": "A2g", "relative_intensity": null, "raman_active": false, "kinetic_energy": "O 100%"}, {"frequency_cm-1": 81, "symmetry": "B1g", "relative_intensity": null, "raman_active": false, "kinetic_energy": "Ba 94%"}, {"frequency_cm-1": 89, "symmetry": "A2u (∥ c)", "relative_intensity": 0, "raman_active": false, "kinetic_energy": "Ba 91%"}, {"frequency_cm-1": 91, "symmetry": "A1g", "relative_intensity": null, "raman_active": true, "kinetic_energy": "Ba 98%"}, {"frequency_cm-1": 95, "symmetry": "B1g", "relative_intensity": null, "raman_active": false, "kinetic_energy": "Ba 96%"}, {"frequency_cm-1": 96, "symmetry": "A2u (∥ c)", "relative_intensity": 20, "raman_active": false, "kinetic_energy": "Ba 52%, Sb 25%, O 20%"}, {"frequency_cm-1": 97, "symmetry": "B2u", "relative_intensity": null, "raman_active": false, "kinetic_energy": "Ba 96%"}, {"frequency_cm-1": 103, "symmetry": "E1u (⊥ c)", "relative_intensity": 8, "raman_active": false, "kinetic_energy": "Ba 92%"}, {"frequency_cm-1": 104, "symmetry": "E1g", "relative_intensity": null, "raman_active": true, "kinetic_energy": "Ba 80%, O 20%"}, {"frequency_cm-1": 108, "symmetry": "E2g", "relative_intensity": null, "raman_active": true, "kinetic_energy": "Ba 98%"}, {"frequency_cm-1": 114, "symmetry": "E2u", "relative_intensity": null, "raman_active": false, "kinetic_energy": "Ba 49%, O 30%, Sb 18%"}, {"frequency_cm-1": 117, "symmetry": "E2g", "relative_intensity": null, "raman_active": true, "kinetic_energy": "O 45%, Ba 43%"}, {"frequency_cm-1": 120, "symmetry": "E1u (⊥ c)", "relative_intensity": 38, "raman_active": false, "kinetic_energy": "Ba 54%, O 19%, Sb 19%"}, {"frequency_cm-1": 120, "symmetry": "B2g", "relative_intensity": null, "raman_active": false, "kinetic_energy": "O 100%"}, {"frequency_cm-1": 128, "symmetry": "B1u", "relative_intensity": null, "raman_active": false, "kinetic_energy": "O 100%"}, {"frequency_cm-1": 143, "symmetry": "B1g", "relative_intensity": null, "raman_active": false, "kinetic_energy": "Sb 73%, O 20%"}, {"frequency_cm-1": 164, "symmetry": "B2u", "relative_intensity": null, "raman_active": false, "kinetic_energy": "Zn 82%"}, {"frequency_cm-1": 164, "symmetry": "E2g", "relative_intensity": null, "raman_active": true, "kinetic_energy": "O 71%, Sb 21%"}, {"frequency_cm-1": 172, "symmetry": "E2u", "relative_intensity": null, "raman_active": false, "kinetic_energy": "Zn 77%, O 20%"}, {"frequency_cm-1": 173, "symmetry": "A1u", "relative_intensity": null, "raman_active": false, "kinetic_energy": "O 100%"}, {"frequency_cm-1": 173, "symmetry": "E1u (⊥ c)", "relative_intensity": 44, "raman_active": false, "kinetic_energy": "Zn 77%, O 15%"}, {"frequency_cm-1": 185, "symmetry": "A2u (∥ c)", "relative_intensity": 23, "raman_active": false, "kinetic_energy": "Zn 80%"}, {"frequency_cm-1": 190, "symmetry": "E1u (⊥ c)", "relative_intensity": 0, "raman_active": false, "kinetic_energy": "O 90%"}, {"frequency_cm-1": 203, "symmetry": "E1g", "relative_intensity": null, "raman_active": true, "kinetic_energy": "Sb 65%, O 33%"}, {"frequency_cm-1": 228, "symmetry": "E2u", "relative_intensity": null, "raman_active": false, "kinetic_energy": "Sb 50%, O 44%"}, {"frequency_cm-1": 230, "symmetry": "A2g", "relative_intensity": null, "raman_active": false, "kinetic_energy": "O 100%"}, {"frequency_cm-1": 237, "symmetry": "B1u", "relative_intensity": null, "raman_active": false, "kinetic_energy": "O 100%"}, {"frequency_cm-1": 268, "symmetry": "E2u", "relative_intensity": null, "raman_active": false, "kinetic_energy": "O 98%"}, {"frequency_cm-1": 278, "symmetry": "E1u (⊥ c)", "relative_intensity": 23, "raman_active": false, "kinetic_energy": "O 92%"}, {"frequency_cm-1": 281, "symmetry": "A1g", "relative_intensity": null, "raman_active": true, "kinetic_energy": "Sb 67%, O 32%"}, {"frequency_cm-1": 287, "symmetry": "A2u (∥ c)", "relative_intensity": 61, "raman_active": false, "kinetic_energy": "O 67%, Sb 31%"}, {"frequency_cm-1": 292, "symmetry": "B2u", "relative_intensity": null, "raman_active": false, "kinetic_energy": "Sb 70%, O 15%"}, {"frequency_cm-1": 307, "symmetry": "E1g", "relative_intensity": null, "raman_active": true, "kinetic_energy": "O 99%"}, {"frequency_cm-1": 314, "symmetry": "E2g", "relative_intensity": null, "raman_active": true, "kinetic_energy": "O 96%"}, {"frequency_cm-1": 361, "symmetry": "B1g", "relative_intensity": null, "raman_active": false, "kinetic_energy": "O 94%"}, {"frequency_cm-1": 385, "symmetry": "A1g", "relative_intensity": null, "raman_active": true, "kinetic_energy": "O 74%, Sb 24%"}, {"frequency_cm-1": 385, "symmetry": "E2g", "relative_intensity": null, "raman_active": true, "kinetic_energy": "O 79%, Sb 21%"}, {"frequency_cm-1": 386, "symmetry": "E1u (⊥ c)", "relative_intensity": 64, "raman_active": false, "kinetic_energy": "O 77%, Sb 22%"}, {"frequency_cm-1": 399, "symmetry": "B2u", "relative_intensity": null, "raman_active": false, "kinetic_energy": "O 83%"}, {"frequency_cm-1": 414, "symmetry": "E1g", "relative_intensity": null, "raman_active": true, "kinetic_energy": "O 98%", "motion": "stretches Sb–O"}, {"frequency_cm-1": 417, "symmetry": "E2u", "relative_intensity": null, "raman_active": false, "kinetic_energy": "O 99%", "motion": "stretches Sb–O"}, {"frequency_cm-1": 487, "symmetry": "E2g", "relative_intensity": null, "raman_active": true, "kinetic_energy": "O 97%", "motion": "stretches Sb–O"}, {"frequency_cm-1": 489, "symmetry": "E1u (⊥ c)", "relative_intensity": 18, "raman_active": false, "kinetic_energy": "O 96%", "motion": "stretches Sb–O"}, {"frequency_cm-1": 505, "symmetry": "A2u (∥ c)", "relative_intensity": 48, "raman_active": false, "kinetic_energy": "O 88%", "motion": "stretches Sb–O"}, {"frequency_cm-1": 582, "symmetry": "B1g", "relative_intensity": null, "raman_active": false, "kinetic_energy": "O 88%", "motion": "stretches Sb–O"}, {"frequency_cm-1": 608, "symmetry": "E2g", "relative_intensity": null, "raman_active": true, "kinetic_energy": "O 90%", "motion": "stretches Sb–O"}, {"frequency_cm-1": 610, "symmetry": "E1g", "relative_intensity": null, "raman_active": true, "kinetic_energy": "O 90%", "motion": "stretches Sb–O"}, {"frequency_cm-1": 612, "symmetry": "A1g", "relative_intensity": null, "raman_active": true, "kinetic_energy": "O 98%", "motion": "stretches Sb–O"}, {"frequency_cm-1": 612, "symmetry": "B2u", "relative_intensity": null, "raman_active": false, "kinetic_energy": "O 98%", "motion": "stretches Sb–O"}, {"frequency_cm-1": 651, "symmetry": "E1u (⊥ c)", "relative_intensity": 100, "raman_active": false, "kinetic_energy": "O 91%", "motion": "stretches Sb–O"}, {"frequency_cm-1": 652, "symmetry": "E2u", "relative_intensity": null, "raman_active": false, "kinetic_energy": "O 92%", "motion": "stretches Sb–O"}, {"frequency_cm-1": 698, "symmetry": "A2u (∥ c)", "relative_intensity": 18, "raman_active": false, "kinetic_energy": "O 98%", "motion": "stretches Sb–O"}, {"frequency_cm-1": 732, "symmetry": "B2u", "relative_intensity": null, "raman_active": false, "kinetic_energy": "O 93%", "motion": "stretches Sb–O"}, {"frequency_cm-1": 749, "symmetry": "B1g", "relative_intensity": null, "raman_active": false, "kinetic_energy": "O 95%", "motion": "stretches Sb–O"}, {"frequency_cm-1": 754, "symmetry": "A1g", "relative_intensity": null, "raman_active": true, "kinetic_energy": "O 94%", "motion": "stretches Sb–O"}]}, "ground_state": {"method": "r²SCAN", "program": "dft", "energy_above_hull_meV_per_atom": 0, "magnetic_order": "none"}, "notes_on_the_results": {"notes": ["The Born charges, as means over directions and each element's atoms, are 2.78 for Ba, 2.82 for Zn, 4.15 for Sb and −2.16 for O."]}, "run_times": {"this_property": ["r²SCAN DFPT Γ-point phonons, permittivity and Born charges with their ground state (30 atoms, 32 k-points, 32-point k-mesh for the density and further k-points of its own for the field's response): 83 s on 16 vCPUs (AMD EPYC)."]}}